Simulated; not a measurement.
{"formula": "Nb2NiRuSn2", "space_group": "I-42d", "property": "point defect", "of": {"defect": "Nb vacancy"}, "method": {"name": "r²SCAN supercell at one k-point, searched from several starting structures in PBEsol, corrected for its size, and set against HSE06's band edges", "program": "VASP 6.6.1, with our DFT code for the band edges and the permittivity, and pydefect 0.10.1 for the correction"}, "notes": ["Charges from +3 to −3 were calculated, in a supercell of 60 atoms whose images lie 11.4 Å apart. There, at one mean-value k-point, away from Γ, VASP relaxed 18 defect structures with PBEsol, and then, with r²SCAN, the best at each charge that the defect held. A relaxation stops, often at its first step in the second functional, once it is predicted to gain under 4 meV more in the first or 8 meV in the second, and that gain is counted. One that runs out of steps may have up to 50 meV left. The size correction (after Kumagai and Oba) uses a static permittivity of 35 to 36 by axis.", "This method has missed carriers that trap themselves on low-spin Co in its oxides, so it may miss one on Ni and Ru here, and a level near a band edge may in truth be deeper.", "The remaining notes are on the crystal's structure and ground state.", "In an intermetallic compound, boride, carbide or silicide of a transition metal, the gap in r²SCAN can be too wide as well as too narrow."], "caution": "Some of these results are doubtful; see the notes after them.", "values": {"host_band_gap_eV": 0.57, "stable_charges": null, "transition_levels": [{"charges": "0/-2", "above_valence_band_eV": null, "below_conduction_band_eV": null}], "formation_energy_with_fermi_level_at_valence_band_top_eV": {"0": null, "-2": 3.67, "-3": 4.26}, "formation_energy_with_fermi_level_in_mid_gap_eV": null, "growth_for_these_energies": {"favours_the_defect": "most", "chemical_potentials_from_elements_at_0_K_eV": {"Nb": -0.57}, "in_equilibrium_with": ["solid Nb₂Ru₃Sn₂ from OQMD", "solid NiSn", "solid Ru₃Sn₇ from the Materials Project"]}, "opposite_growth": {"chemical_potentials_from_elements_at_0_K_eV": {"Nb": -0.15}, "in_equilibrium_with": ["solid Nb₃Sn from the Materials Project", "solid NbNi₃ from the Materials Project", "solid Nb₃Ru from OQMD"], "adds_to_formation_energy_eV": 0.42}, "unpaired_electrons": {"0": 1, "-2": 1}}, "structure": {"cell": {"a": 6.085, "c": 12.134}, "sites": [["Nb", "8d", 0.2532, 0.25, 0.125], ["Ni", "4a", 0, 0, 0], ["Ru", "4b", 0, 0, 0.5], ["Sn", "8d", 0.7626, 0.25, 0.125]], "relaxed_in": "r²SCAN", "starting_structure": "a calculated one from the Open Quantum Materials Database"}, "ground_state": {"method": "r²SCAN", "program": "our DFT code", "energy_above_hull_meV_per_atom": 0, "magnetic_order": "none"}, "notes_on_the_results": {"notes": ["Aligned by the mean electrostatic potential, HSE06's valence-band top lies 0.32 eV below r²SCAN's, and its conduction-band bottom 0.10 eV below r²SCAN's, whose gap is 0.34 eV with the supercell's settings. These values leave out spin–orbit coupling, which hardly changes the ground state's gap. Unless it is said below, a deep level stays put while those edges move, so its depth changes by that edge's shift.", "At a charge of 0 the hole has a wide orbital made of the band's own states, so that hole's energy is counted from the valence-band top, and moves with it from r²SCAN to HSE06.", "At a charge of 0, with one unpaired electron and 37% of the atoms' spin on two Ni, one Ru and one Nb, its 2 nearest Ru (at first 2.62 Å away) move about 0.1 Å inwards, its 2 nearest Ni (at first 2.64 Å away) move about 0.05 Å outwards, and its 6 nearest Sn (at first 2.99 to 3.10 Å away) move by under 0.05 Å on average. At a charge of −2, with one unpaired electron and 46% of the atoms' spin on two Ru, two Ni and one Nb, its 2 nearest Ru (at first 2.62 Å away) move by under 0.05 Å on average, its 2 nearest Ni (at first 2.64 Å away) move about 0.15 Å outwards, and its 6 nearest Sn (at first 2.99 to 3.10 Å away) move about 0.05 Å inwards.", "A separate search, for the crystal's doping limits, found this defect lower, with a formation energy at the valence-band top of 3.18 eV at a charge of −1. So which charges are stable isn't settled, nor is any level or energy that this undercuts. The charge +1 would be stable if its energy weren't taken to move with the valence-band top from r²SCAN to HSE06. In our runs HSE06 gave about two thirds of such defects a positive charge, so any level near that band may be wrong, and +1 may be stable.", "These numbers aren't settled, and are only for information. The charges that came out stable are 0 and −2. With the Fermi level at the valence-band top, the formation energy came out at 3.19 eV at a charge of 0 and 3.63 eV at −1. Counted from the valence-band top, the runs put the level (0/−2) at 0.24 eV. In mid-gap the formation energy came out at 3.10 eV.", "With the Fermi level at the valence-band top, the formation energy is 3.29 eV at a charge of +1. By these runs that charge is never stable, and in a larger cell the defect may not keep it.", "The energy at a charge of 0 and the levels beside it aren't settled, since they turn on whether one of its orbitals shifts with a band edge from r²SCAN to HSE06."], "on_the_method": {"known_error": "This sort of defect wasn't checked systematically, but donors' levels deeper than 0.1 eV were 0.4 eV from measured ones on average, and anion vacancies' 0.6 eV; formation energies were 0.5 eV off for Schottky and Frenkel pairs, nearly all in halides, and a like calculation of neutral oxygen vacancies was 0.8 eV off."}}, "run_times": {"this_property": ["Our DFT code, r²SCAN single point (12 atoms, 75 k-points): 10 s on 4 vCPUs (AMD EPYC).", "Our DFT code, HSE06 single point with band energies (12 atoms, 75 k-points, bands at 5 k-points): 2.4 min on 16 vCPUs (AMD EPYC).", "Our DFT code, r²SCAN single point with band energies (12 atoms, 75 k-points, bands at 4 k-points): 8 s on 4 vCPUs (AMD EPYC).", "Our DFT code, r²SCAN DFPT Γ-point phonons, permittivity and Born charges with their ground state (12 atoms, 200 k-points, further k-points of its own for the field's response): 2.6 min on 16 vCPUs (AMD EPYC).", "pydefect, finite-size charge corrections, 22 runs: 2 to 3 s each on 4 vCPUs, summing to 47 s.", "Its runs, timed or not, include those on the perfect crystal, and any on an element, but not those behind its hull of competing phases."]}}